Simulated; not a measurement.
{"formula": "Ca3MgNi2", "space_group": "C2/m", "property": "surface energy and work function", "of": {"face": "(1 0 0)", "termination": "Ca, with Ca at 0.26 Å and Ca at 0.88 Å beneath it as cut"}, "method": {"name": "r²SCAN+rVV10 on a slab", "program": "dft", "known_error": "In our r²SCAN tests, work functions were 0.2 eV too low on average and up to 0.7 (37 faces of 16 crystals), and five elements' mean surface energies within 21% of measurement; compounds' are untested."}, "notes": ["The surface stress is rough: in our test on one face of a metal, it went from 0.8 to 1.9 N/m with the mesh and the thickness.", "The cut breaks 2.4 Ca–Ca (3.73 Å) bonds per nm², for the two new faces together.", "The slab is bare and stoichiometric. A learned potential (PET-OMat) chose its cut and starting positions, from which r²SCAN+rVV10 relaxed it. A reconstruction may have been missed, and no other thickness was tried."], "structure": {"cell": {"a": 17.263, "b": 3.927, "c": 10.709, "beta": 118.31}, "sites": [["Ca", "4i", 0.0895, 0, 0.3957], ["Ca", "4i", 0.1066, 0, 0.995], ["Ca", "4i", 0.3525, 0, 0.2651], ["Mg", "4i", 0.2933, 0, 0.7228], ["Ni", "4i", 0.2585, 0, 0.9495], ["Ni", "4i", 0.2687, 0, 0.4634]], "relaxed_in": "r²SCAN+rVV10", "starting_structure": "a calculated one from the Alexandria database", "slab": {"atoms": 24, "thickness_A": 15.2, "surface_cell": {"a": 3.93, "b": 10.71, "gamma": 90.0}}}, "values": {"surface_energy_J_per_m2": 0.43, "work_function_eV": 2.93, "tensile_surface_stress_averaged_over_directions_N_per_m": -0.1, "outer_atoms_move_out_from_slab_middle_A": {"Ca": -0.07}}, "ground_state": {"method": "r²SCAN+rVV10", "program": "dft", "energy_above_hull_meV_per_atom": 42, "magnetic_order": "none"}, "run_times": {"this_property": ["The learned potential PET-OMat, first guess at the structure, which DFT may not use (12 atoms): 9 s on 4 vCPUs (AMD EPYC).", "The learned potential PET-OMat, screening and relaxations of candidate slabs, 3 runs (at most 112 atoms): from 71 s (1 face) to 4.9 min (14 faces) on 16 vCPUs, summing to 9.1 min.", "r²SCAN+rVV10 relaxation in a fixed cell, 3 runs (cell with vacuum): from 77 s (24 atoms, 40 k-points, 4 steps) to 4.6 min (36 atoms, 30 k-points, 5 steps) on 16 vCPUs (Intel Xeon), summing to 8.8 min.", "r²SCAN+rVV10 single point, 6 runs: from 66 s (12 atoms, 784 k-points) to 3.0 min (36 atoms, 56 k-points, cell with vacuum) on 16 vCPUs (Intel Xeon), summing to 11 min.", "Together these used 7.7 vCPU-hours.", "These runs were for 3 cuts of its faces together."]}}